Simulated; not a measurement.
{"formula": "Ta2NbGa", "space_group": "P4/mmm", "property": "optical response and colour of a metal", "method": {"name": "r²SCAN", "program": "dft", "known_error": "In our tests on 21 metals, its reflectance near 633 nm missed the measured one by 4 percentage points in the median, but by 19 to 28 in copper, TiN and AuAl₂, and in an earlier test by 38 in VN."}, "notes": ["The spectrum is that of independent particles, without local fields or spin–orbit coupling. The free electrons' damping isn't calculated, but taken as 0.1 eV. The transitions between bands are smeared by 0.1 eV, and their lifetimes, which would smooth peaks and dips, are left out.", "A reflectance is a flat surface's at normal incidence, and the colour is that of its mirror reflection in daylight. They and ε are means over polarisations. The film is free-standing and has that mean ε, and the sunlight is AM1.5G. The sphere is far smaller than the wavelength, and a value for a range is a mean over photon energy.", "The lowest plasmon is taken as the first energy at which ε₁ rises through zero with an ε₂ under 2, or under 5 if that zero is sharp. The strongest peak of energy loss can lie far higher. Over 8 eV ε₁ often grazes zero, so the plasmon can be many eV wide, and another zero could have counted. Its energy hasn't been tested against measurement."], "structure": {"cell": {"a": 3.388, "c": 5.975}, "sites": [["Ta", "2g", 0, 0, 0.2566], ["Nb", "1c", 0.5, 0.5, 0], ["Ga", "1d", 0.5, 0.5, 0.5]], "relaxed_in": "r²SCAN", "starting_structure": "a calculated one from the Alexandria database"}, "values": {"unscreened_plasma_energy_of_free_electrons_eV": 4.19, "least_unscreened_plasma_energy_over_polarisations_eV": 3.82, "polarisation_of_plasmon_and_onset": "along c", "lowest_plasmon_eV": 20.91, "interband_onset_eV": null, "reflectance_percent": {"450 nm": 56, "550 nm": 58, "633 nm": 61, "650 nm": 61}, "permittivity_at_633_nm": {"ε1": 0.57, "ε2": 32}, "interband_ε2": {"0.5 eV": 52, "0.75 eV": 39, "1 eV": 38, "1.25 eV": 39, "1.5 eV": 39, "2 eV": 31, "3 eV": 20, "5 eV": 13}, "colour_CIELAB": {"L*": 81, "a*": 1, "b*": 2, "C*": 3}, "sunlight_absorbed_by_an_opaque_piece_percent": 40, "daylight_through_a_10_nm_film_percent": 16, "width_of_hyperbolic_range_eV": 0.0, "absorption_of_a_small_sphere_in_water_um2_per_um3": {"400 to 700 nm": 11, "700 to 1350 nm": 3.5}, "mean_interband_ε2_from_800_to_2500_nm": 40}, "ground_state": {"method": "r²SCAN", "program": "dft", "energy_above_hull_meV_per_atom": 92, "magnetic_order": "none"}, "notes_on_the_results": {"notes": ["The free electrons' plasma energy is 4.19 eV (3.8 across c and 4.8 along c). The plasmon is given for light polarised along c, where the crystal conducts best. That polarisation's ε₁ first rises through zero at 0.80 eV, but with an ε₂ of 36 that is too damped to count as a plasmon. The lowest zero that is sharp, or has little loss, is the plasmon at 20.91 eV.", "For light polarised along c, the ε₂ of the transitions between bands is already over 1 at 0.3 eV, the lowest energy that is looked at, so no onset is given. A clear window, in which it stays under 1 just above the plasmon, is looked for only where the plasmon lies under 5 eV.", "At 633 nm, by axis, ε is 1.4 + 32i across c and −1.1 + 32i along c.", "The absorption of a small sphere of it in water has no strong, clear peak between 0.5 and 5 eV, but rises to 40 μm² per μm³ by 5 eV. The sphere's plasmon needs ε₁ near −3.5 and a small ε₂.", "From 2.40 eV to 2.83 eV, ε₁ is negative for one polarisation and positive for another, and that is the widest of several such stretches. But to count as hyperbolic it has to be larger in size than ε₂ in both, and no such range is 0.05 eV wide. Within that stretch it comes nearest at 2.75 eV, where ε is −1.9 + 22i across c and 2.1 + 25i along c."]}, "run_times": {"this_property": ["r²SCAN single point with independent-particle optics (4 atoms, 810 k-points, 405-point k-mesh for the optics, 63 bands, k·p interpolation between the k-points): 29 s on 4 vCPUs (AMD EPYC)."]}}